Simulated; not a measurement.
{"formula": "Zr2Fe2Rh2GaAl", "space_group": "P-4m2", "property": "magnetic ordering temperature, exchange couplings and magnons", "method": {"name": "r²SCAN linear response, with a classical Monte Carlo", "program": "The DFT code and UppASD 6.0.2"}, "notes": ["The spins are turned slightly, with all the electrons free to relax, and the energy is mapped on E = −Σ J e·e over pairs of unit vectors, so a positive J favours parallel spins.", "The Curie–Weiss temperature is much rougher than an ordering temperature, and can have the wrong sign where couplings compete.", "A coupling's neighbours are the number of such pairs that an atom of its first site has, on average.", "The remaining notes are on the crystal's structure and ground state.", "r²SCAN puts the magnetic metals Cr, Fe and Co too low in energy beside many of their compounds, so one that has been made can seem unstable, most of all where that element is among its competing phases.", "r²SCAN can give a metal moments that are too large, or that the real one lacks, and can choose the wrong order."], "caution": "Some of these results are doubtful; see the notes after them.", "structure": {"cell": {"a": 4.443, "c": 6.184}, "sites": [["Zr", "1a", 0, 0, 0], ["Zr", "1c", 0.5, 0.5, 0.5], ["Fe", "2g", 0, 0.5, 0.2523], ["Rh", "2g", 0, 0.5, 0.742], ["Ga", "1b", 0.5, 0.5, 0], ["Al", "1d", 0, 0, 0.5]], "relaxed_in": "r²SCAN", "starting_structure": "a calculated one from the Open Quantum Materials Database"}, "values": {"neel_temperature_K": 596, "mean_field_temperature_K": 730, "curie_weiss_temperature_K": -553, "model_keeps_the_order": true, "magnon_bandwidth_meV": 229, "fastest_magnon_speed_km_per_s": 76, "mean_spins_with_what_they_induce_μB": {"Fe": 2.31}, "chief_couplings": [{"pair": "Fe–Fe", "distance_Å": 4.39, "neighbours": 4, "spins": "opposed", "J_meV": -16.4}, {"pair": "Fe–Fe", "distance_Å": 4.44, "neighbours": 4, "spins": "opposed", "J_meV": -22.5}, {"pair": "Fe–Fe", "distance_Å": 4.44, "neighbours": 2, "spins": "parallel", "J_meV": -13.1}, {"pair": "Fe–Fe", "distance_Å": 4.44, "neighbours": 2, "spins": "parallel", "J_meV": -4.9}, {"pair": "Fe–Fe", "distance_Å": 6.18, "neighbours": 2, "spins": "parallel", "J_meV": 2.7}, {"pair": "Fe–Fe", "distance_Å": 6.28, "neighbours": 4, "spins": "parallel", "J_meV": 12.8}, {"pair": "Fe–Fe", "distance_Å": 7.61, "neighbours": 4, "spins": "parallel", "J_meV": 1.5}, {"pair": "Fe–Fe", "distance_Å": 7.61, "neighbours": 4, "spins": "parallel", "J_meV": -0.2}, {"pair": "Fe–Fe", "distance_Å": 7.69, "neighbours": 8, "spins": "opposed", "J_meV": -0.9}]}, "ground_state": {"method": "r²SCAN", "program": "dft", "energy_above_hull_meV_per_atom": 137, "magnetic_order": "antiferromagnetic"}, "notes_on_the_results": {"notes": ["In this calculation it is a metal. The moment on Rh (0.10 μB) counts as induced, and not as a spin. Induced moments are by Hirshfeld's partitioning.", "All of one atom's couplings add up to: Fe +189 meV. In such a sum each counts as positive where it favours this order. The model fades them out between 12 and 24 Å, and each sum is of the faded ones, though the chief couplings are given whole. In the model, parallel spins lie 166 meV per spin above this order, with the structure held.", "In the model this order is stable against every small turn, so no spiral, canting or other order lies lower.", "The magnons are from linear spin-wave theory without anisotropy. The higher magnons would be broadened by the electrons' spin flips.", "The response is on a k-mesh of 864 points, with a smearing of 0.1 eV.", "A metal's distant couplings converge slowly. In our test on 142 metals of up to 16 atoms, by the force theorem, a k-mesh 1.5 times as fine, with the couplings faded out by 36 Å, changed the mean-field temperature by a median 1%. It changed those stiffnesses and magnon speeds that we would give as values by a median 3%, and one in ten by over 14%, and it reversed the order's stability against small turns in 9 of the metals."]}, "run_times": {"this_property": ["r²SCAN single point (8 atoms, 108 k-points, spin-polarised, light settings): 11 s on 4 vCPUs (AMD EPYC).", "r²SCAN single point with exchange couplings (8 atoms, 864 k-points, spin-polarised): 9.3 min on 16 vCPUs (Intel Xeon).", "UppASD, classical Heisenberg Monte Carlo temperature scan with the model's ground state and spin waves (2 spins and 958 couplings per cell, supercells of some thousands of spins): 6.5 min on 2 vCPUs (Intel Xeon).", "Together these used 2.7 vCPU-hours."]}}